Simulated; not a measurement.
{"formula": "TiRu", "space_group": "Pm-3m", "property": "surface energy and work function", "of": {"face": "(1 1 0)", "termination": "TiRu, with TiRu at 2.17 Å beneath it as cut"}, "method": {"name": "r²SCAN on a slab", "program": "dft", "known_error": "In our r²SCAN tests, work functions were 0.2 eV too low on average and up to 0.7 (37 faces of 16 crystals), and five elements' mean surface energies within 21% of measurement; compounds' are untested."}, "notes": ["The surface stress is rough: in our test on one face of a metal, it went from 0.8 to 1.9 N/m with the mesh and the thickness.", "The cut breaks 30.1 Ti–Ru (2.66 Å), 15.0 Ru–Ru (3.07 Å) and 15.0 Ti–Ti (3.07 Å) bonds per nm², for the two new faces together.", "The slab is bare and stoichiometric. A learned potential (PET-OMat) chose its cut and starting positions, from which r²SCAN relaxed it. A reconstruction may have been missed, and no other thickness was tried."], "structure": {"cell": {"a": 3.066}, "sites": [["Ti", "1a", 0, 0, 0], ["Ru", "1b", 0.5, 0.5, 0.5]], "relaxed_in": "r²SCAN", "starting_structure": "a measured one from the Crystallography Open Database", "slab": {"atoms": 14, "thickness_A": 15.2, "surface_cell": {"a": 3.07, "b": 4.34, "gamma": 90.0}}}, "values": {"surface_energy_J_per_m2": 2.81, "work_function_eV": 4.52, "tensile_surface_stress_averaged_over_directions_N_per_m": 2.6, "outer_atoms_move_out_from_slab_middle_A": {"Ti": 0.01, "Ru": -0.15}}, "ground_state": {"method": "r²SCAN", "program": "dft", "energy_above_hull_meV_per_atom": 0, "magnetic_order": "none"}, "run_times": {"this_property": ["The learned potential PET-OMat, screening and relaxations of candidate slabs, 3 runs (at most 112 atoms): from 20 s (1 face) to 29 s (7 faces) on 16 vCPUs (Intel Xeon), summing to 75 s.", "r²SCAN relaxation in a fixed cell, 5 runs (cell with vacuum): from 24 s (10 atoms, 144 k-points, 4 steps) to 3.7 min (36 atoms, 45 k-points, 8 steps) on 16 vCPUs (AMD EPYC), summing to 7.6 min.", "r²SCAN single point, 4 runs (cell with vacuum): from 12 s (20 atoms, 169 k-points) to 2.8 min (36 atoms, 104 k-points) on 16 vCPUs, summing to 3.8 min.", "r²SCAN single point, 6 runs: from 6 s (2 atoms, 7,128 k-points) to 44 s (4 atoms, 3,848 k-points) on 4 vCPUs (AMD EPYC), summing to 2.3 min.", "Together these used 3.5 vCPU-hours.", "These runs were for 5 cuts of its faces together."]}}